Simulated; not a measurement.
{"formula": "SrAl2O(BO3)2", "space_group": "R-3c", "property": "shifts of the vibrations at Γ with pressure", "method": {"name": "harmonic modes at Γ, from force constants by perturbation theory in r²SCAN, in cells with 2% less and more volume, with the shape and atoms relaxed", "program": "The DFT code, with our own scripts for the modes and their slopes", "known_error": "In our tests on 14 insulators without moments, half of 62 measured slopes, all under 10 cm⁻¹ per GPa, were met within 0.4, and nine in ten within 1.1."}, "notes": ["A Grüneisen parameter is −d ln ν/d ln V, and a slope is that times the frequency over the bulk modulus, both at zero pressure and 0 K.", "Under 50 cm⁻¹ neither a Grüneisen parameter nor a slope counts as a value, since a small error in the forces can change them much.", "In our tests, two codes' Grüneisen parameters differed by up to 0.15 for lines above 170 cm⁻¹, and mostly by up to 0.4 for those from 90 to 150, and none under 90 was compared. For a line near 90 cm⁻¹ that pressure softens fast, they were −5.9 and −4.4.", "Polar modes are taken at their transverse frequencies.", "The remaining notes are on the crystal's structure and ground state.", "The gap in r²SCAN is typically 20 to 30% too narrow, by our tests."], "caution": "Some of these results are doubtful; see the notes after them.", "structure": {"cell": {"a": 4.915, "c": 47.997}, "sites": [["Sr", "6b", 0, 0, 0], ["Al", "12c", 0, 0, 0.215], ["B", "12c", 0, 0, 0.1327], ["O", "6a", 0, 0, 0.25], ["O", "36f", 0.0293, 0.4229, 0.0327]], "relaxed_in": "r²SCAN", "starting_structure": "a measured one from the Crystallography Open Database"}, "values": {"highest_mode_slope_cm-1_per_GPa": 7.8, "highest_mode_gruneisen_parameter": 0.62, "least_gruneisen_parameter_of_modes_from_50_cm-1": -27.4, "modes": [{"frequency_cm-1": 20, "symmetry": "Eu", "allowed_in": "infrared", "gruneisen_parameter": null, "slope_cm-1_per_GPa": null, "kinetic_energy_and_motion": "O 47%, Sr 31%"}, {"frequency_cm-1": 52, "symmetry": "Eu", "allowed_in": "infrared", "gruneisen_parameter": -27.4, "slope_cm-1_per_GPa": -13.8, "kinetic_energy_and_motion": "O 77%, Sr 19%"}, {"frequency_cm-1": 73, "symmetry": "Eg", "allowed_in": "Raman", "gruneisen_parameter": -0.5, "slope_cm-1_per_GPa": -0.3, "kinetic_energy_and_motion": "O 66%, Al 25%"}, {"frequency_cm-1": 96, "symmetry": "Eg", "allowed_in": "Raman", "gruneisen_parameter": 0.9, "slope_cm-1_per_GPa": 0.8, "kinetic_energy_and_motion": "O 65%, Al 22%; shifts BO₃ groups"}, {"frequency_cm-1": 122, "symmetry": "Eu", "allowed_in": "infrared", "gruneisen_parameter": 0.4, "slope_cm-1_per_GPa": 0.5, "kinetic_energy_and_motion": "Sr 56%, O 35%"}, {"frequency_cm-1": 139, "symmetry": "A2g", "allowed_in": "neither Raman nor infrared", "gruneisen_parameter": 1.8, "slope_cm-1_per_GPa": 2.4, "kinetic_energy_and_motion": "O 59%, Al 29%; shifts BO₃ groups"}, {"frequency_cm-1": 140, "symmetry": "A1u", "allowed_in": "neither Raman nor infrared", "gruneisen_parameter": 1.2, "slope_cm-1_per_GPa": 1.6, "kinetic_energy_and_motion": "Sr 77%, O 18%"}, {"frequency_cm-1": 144, "symmetry": "Eg", "allowed_in": "Raman", "gruneisen_parameter": -1.8, "slope_cm-1_per_GPa": -2.5, "kinetic_energy_and_motion": "O 92%"}, {"frequency_cm-1": 161, "symmetry": "Eu", "allowed_in": "infrared", "gruneisen_parameter": 2.0, "slope_cm-1_per_GPa": 3.2, "kinetic_energy_and_motion": "Sr 48%, O 44%"}, {"frequency_cm-1": 168, "symmetry": "A2u", "allowed_in": "infrared", "gruneisen_parameter": 0.8, "slope_cm-1_per_GPa": 1.2, "kinetic_energy_and_motion": "Sr 49%, O 46%"}, {"frequency_cm-1": 208, "symmetry": "A1u", "allowed_in": "neither Raman nor infrared", "gruneisen_parameter": 0.04, "slope_cm-1_per_GPa": 0.1, "kinetic_energy_and_motion": "O 81%"}, {"frequency_cm-1": 216, "symmetry": "A1g", "allowed_in": "Raman", "gruneisen_parameter": 0.33, "slope_cm-1_per_GPa": 0.7, "kinetic_energy_and_motion": "O 86%; shifts BO₃ groups"}, {"frequency_cm-1": 246, "symmetry": "Eu", "allowed_in": "infrared", "gruneisen_parameter": 0.79, "slope_cm-1_per_GPa": 1.9, "kinetic_energy_and_motion": "O 70%, Al 17%; turns BO₃ groups"}, {"frequency_cm-1": 267, "symmetry": "Eg", "allowed_in": "Raman", "gruneisen_parameter": 0.2, "slope_cm-1_per_GPa": 0.5, "kinetic_energy_and_motion": "O 83%, Al 17%; turns BO₃ groups"}, {"frequency_cm-1": 269, "symmetry": "A2g", "allowed_in": "neither Raman nor infrared", "gruneisen_parameter": 0.97, "slope_cm-1_per_GPa": 2.5, "kinetic_energy_and_motion": "O 84%, Al 16%; turns BO₃ groups"}, {"frequency_cm-1": 270, "symmetry": "A2u", "allowed_in": "infrared", "gruneisen_parameter": 1.39, "slope_cm-1_per_GPa": 3.7, "kinetic_energy_and_motion": "O 59%, Al 23%, Sr 19%"}, {"frequency_cm-1": 295, "symmetry": "Eu", "allowed_in": "infrared", "gruneisen_parameter": -0.14, "slope_cm-1_per_GPa": -0.4, "kinetic_energy_and_motion": "O 88%"}, {"frequency_cm-1": 308, "symmetry": "Eg", "allowed_in": "Raman", "gruneisen_parameter": -0.15, "slope_cm-1_per_GPa": -0.5, "kinetic_energy_and_motion": "O 90%"}, {"frequency_cm-1": 361, "symmetry": "A1g", "allowed_in": "Raman", "gruneisen_parameter": 2.08, "slope_cm-1_per_GPa": 7.3, "kinetic_energy_and_motion": "O 81%; turns BO₃ groups"}, {"frequency_cm-1": 365, "symmetry": "A1u", "allowed_in": "neither Raman nor infrared", "gruneisen_parameter": 2.11, "slope_cm-1_per_GPa": 7.5, "kinetic_energy_and_motion": "O 68%"}, {"frequency_cm-1": 446, "symmetry": "A2u", "allowed_in": "infrared", "gruneisen_parameter": 1.15, "slope_cm-1_per_GPa": 5.0, "kinetic_energy_and_motion": "O 53%, Al 33%"}, {"frequency_cm-1": 475, "symmetry": "A2g", "allowed_in": "neither Raman nor infrared", "gruneisen_parameter": 0.88, "slope_cm-1_per_GPa": 4.0, "kinetic_energy_and_motion": "O 50%, Al 27%, B 22%"}, {"frequency_cm-1": 500, "symmetry": "Eu", "allowed_in": "infrared", "gruneisen_parameter": 0.72, "slope_cm-1_per_GPa": 3.5, "kinetic_energy_and_motion": "O 52%, Al 44%"}, {"frequency_cm-1": 502, "symmetry": "Eu", "allowed_in": "infrared", "gruneisen_parameter": 0.7, "slope_cm-1_per_GPa": 3.4, "kinetic_energy_and_motion": "O 53%, Al 44%"}, {"frequency_cm-1": 506, "symmetry": "Eg", "allowed_in": "Raman", "gruneisen_parameter": 0.74, "slope_cm-1_per_GPa": 3.6, "kinetic_energy_and_motion": "O 55%, Al 41%"}, {"frequency_cm-1": 507, "symmetry": "Eg", "allowed_in": "Raman", "gruneisen_parameter": 0.72, "slope_cm-1_per_GPa": 3.6, "kinetic_energy_and_motion": "O 55%, Al 41%"}, {"frequency_cm-1": 651, "symmetry": "A1g", "allowed_in": "Raman", "gruneisen_parameter": 0.45, "slope_cm-1_per_GPa": 2.9, "kinetic_energy_and_motion": "Al 67%, B 29%"}, {"frequency_cm-1": 660, "symmetry": "A1u", "allowed_in": "neither Raman nor infrared", "gruneisen_parameter": 0.5, "slope_cm-1_per_GPa": 3.2, "kinetic_energy_and_motion": "Al 70%, B 27%"}, {"frequency_cm-1": 729, "symmetry": "Eu", "allowed_in": "infrared", "gruneisen_parameter": 0.88, "slope_cm-1_per_GPa": 6.2, "kinetic_energy_and_motion": "O 69%, Al 19%; bends BO₃ groups"}, {"frequency_cm-1": 730, "symmetry": "Eu", "allowed_in": "infrared", "gruneisen_parameter": 0.88, "slope_cm-1_per_GPa": 6.3, "kinetic_energy_and_motion": "O 69%, Al 19%; bends BO₃ groups"}, {"frequency_cm-1": 733, "symmetry": "A2u", "allowed_in": "infrared", "gruneisen_parameter": -0.1, "slope_cm-1_per_GPa": -0.7, "kinetic_energy_and_motion": "B 75%, O 24%; bends BO₃ groups"}, {"frequency_cm-1": 734, "symmetry": "Eg", "allowed_in": "Raman", "gruneisen_parameter": 0.9, "slope_cm-1_per_GPa": 6.4, "kinetic_energy_and_motion": "O 69%, Al 20%; bends BO₃ groups"}, {"frequency_cm-1": 734, "symmetry": "Eg", "allowed_in": "Raman", "gruneisen_parameter": 0.9, "slope_cm-1_per_GPa": 6.5, "kinetic_energy_and_motion": "O 69%, Al 20%; bends BO₃ groups"}, {"frequency_cm-1": 758, "symmetry": "A2g", "allowed_in": "neither Raman nor infrared", "gruneisen_parameter": 0.01, "slope_cm-1_per_GPa": 0.1, "kinetic_energy_and_motion": "B 65%, O 34%; bends BO₃ groups"}, {"frequency_cm-1": 781, "symmetry": "A1g", "allowed_in": "Raman", "gruneisen_parameter": 0.21, "slope_cm-1_per_GPa": 1.6, "kinetic_energy_and_motion": "B 48%, O 33%, Al 20%; bends BO₃ groups"}, {"frequency_cm-1": 783, "symmetry": "A1u", "allowed_in": "neither Raman nor infrared", "gruneisen_parameter": 0.21, "slope_cm-1_per_GPa": 1.6, "kinetic_energy_and_motion": "B 49%, O 33%, Al 17%; bends BO₃ groups"}, {"frequency_cm-1": 1039, "symmetry": "A2g", "allowed_in": "neither Raman nor infrared", "gruneisen_parameter": 0.5, "slope_cm-1_per_GPa": 5.1, "kinetic_energy_and_motion": "O 100%; stretches B–O symmetrically"}, {"frequency_cm-1": 1041, "symmetry": "A2u", "allowed_in": "infrared", "gruneisen_parameter": 0.5, "slope_cm-1_per_GPa": 5.0, "kinetic_energy_and_motion": "O 100%; stretches B–O symmetrically"}, {"frequency_cm-1": 1049, "symmetry": "A1g", "allowed_in": "Raman", "gruneisen_parameter": 0.51, "slope_cm-1_per_GPa": 5.2, "kinetic_energy_and_motion": "O 96%; stretches B–O symmetrically"}, {"frequency_cm-1": 1051, "symmetry": "A1u", "allowed_in": "neither Raman nor infrared", "gruneisen_parameter": 0.51, "slope_cm-1_per_GPa": 5.2, "kinetic_energy_and_motion": "O 96%; stretches B–O symmetrically"}, {"frequency_cm-1": 1104, "symmetry": "A2u", "allowed_in": "infrared", "gruneisen_parameter": 1.11, "slope_cm-1_per_GPa": 11.9, "kinetic_energy_and_motion": "O 77%, Al 23%; stretches Al–O"}, {"frequency_cm-1": 1162, "symmetry": "A2g", "allowed_in": "neither Raman nor infrared", "gruneisen_parameter": 1.02, "slope_cm-1_per_GPa": 11.6, "kinetic_energy_and_motion": "O 73%, Al 27%; stretches Al–O"}, {"frequency_cm-1": 1277, "symmetry": "Eu", "allowed_in": "infrared", "gruneisen_parameter": 0.62, "slope_cm-1_per_GPa": 7.8, "kinetic_energy_and_motion": "B 72%, O 28%; stretches B–O antisymmetrically"}, {"frequency_cm-1": 1277, "symmetry": "Eu", "allowed_in": "infrared", "gruneisen_parameter": 0.62, "slope_cm-1_per_GPa": 7.8, "kinetic_energy_and_motion": "B 72%, O 28%; stretches B–O antisymmetrically"}, {"frequency_cm-1": 1287, "symmetry": "Eg", "allowed_in": "Raman", "gruneisen_parameter": 0.62, "slope_cm-1_per_GPa": 7.8, "kinetic_energy_and_motion": "B 72%, O 27%; stretches B–O antisymmetrically"}, {"frequency_cm-1": 1288, "symmetry": "Eg", "allowed_in": "Raman", "gruneisen_parameter": 0.62, "slope_cm-1_per_GPa": 7.8, "kinetic_energy_and_motion": "B 73%, O 27%; stretches B–O antisymmetrically"}], "bulk_modulus_GPa": 103, "percent_change_of_axes_for_1_percent_of_volume": {"a": 0.28, "c": 0.45}}, "ground_state": {"method": "r²SCAN", "program": "dft", "energy_above_hull_meV_per_atom": 22, "magnetic_order": "none"}, "notes_on_the_results": {"notes": ["The lines at 20 and 52 cm⁻¹ would turn imaginary within the range of volume, so their slopes hold only close to the relaxed crystal.", "In its harmonic spectrum, by frozen waves, a mode at Γ or on the zone's boundary is too soft, beside the calculation's noise, to be sure of its frequency or that it's real."]}, "run_times": {"this_property": ["r²SCAN relaxation in a fixed cell, 5 runs (24 atoms, 128 k-points): from 8 s (2 steps) to 14 s (5 steps) on 16 vCPUs (AMD EPYC), summing to 54 s.", "r²SCAN DFPT Γ-point phonons with their ground state, 3 runs (24 atoms, 49 k-points): 31 to 35 s each on 16 vCPUs (AMD EPYC), summing to 98 s.", "Together these used 41 vCPU-minutes."]}}